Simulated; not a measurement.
{"material": "K(110) on V₂C(111) (ζ-Fe₂N structure)", "family": "metal films on conducting carbides and nitrides", "design": {"metal": "K(110)", "substrate": "V2C(111)"}, "interface": "K(110) on V₂C(111) (ζ-Fe₂N structure)", "metal_structure": "bcc", "model": "A clean film on a clean face, at 0 K. It is strained to a common cell with at least six of its atoms to a layer, and never to a smaller one or a multiple of that, even where the two lattices match, so it usually meets the face at many different sites. The work of adhesion is the work to part them, or twice the metal's surface energy if that is less. The contact angle follows from it by the Young–Dupré equation.", "method": "r²SCAN+rVV10 with PAW at 450 eV, in the DFT code. The learned potential PET-MAD searched for the face's reconstruction and the film's placing, and DFT relaxed the lowest that it found, with the ceramic's lower half held and the film's outer layers rigid. There is no dipole correction. Each material's crystal and surface energy, and an insulator's band edges, were calculated once beforehand, and aren't among this design's timed runs.", "check_against_measurements": {"summary": "The work of adhesion was compared with published wetting, mostly read at second hand (Samsonov 1980, Xiao 1996, Nicholas 1998, Frage 2002, and others). Nearly all is of liquid drops, whose works were divided by 0.78, the median ratio of the liquids' measured tensions to the calculated surface energies. Only six pairs on these crystals were scored, too few for a verdict. Changes between Ag, Cu, Co and Ni on TiN were 0.89 J/m² off, against 1.68 for predicting none. The one change of substrate was 2.7 J/m² off, against a single doubtful angle for Co on ZrN, so the least change is supported only for a change of metal. On TiN and TiC, Ag, Cu, Co and Sn came out 0.5 to 1.2 J/m² too high. Pairs that reacted in the laboratory or were disputed were left out, though some are allowed here, such as Co on TiC. The angle was not scored, and the height is unchecked. Those six are all on the rock salt structure. Two that were found later, Cu on Mo₂C and Ag on Ti₂SnC, were missed by 0.1 and 0.2 J/m². The second was calculated to wet fully, so its value is just twice silver's surface energy. The other structures are unchecked, as are films of Sb, Bi and compounds.", "properties": {"work of adhesion": {"bar": "missed, with an error in a change of 1.30 J/m² where at most 0.45 was allowed, on 4 independent changes where 8 were needed", "least_change_taken_as_resolved": "1.5 J/m²"}}}, "caution": "Some of these results are doubtful; see the notes after them.", "work_of_adhesion_J_per_m2": 0.26, "work_to_part_J_per_m2": 1.01, "work_to_part_before_sides_relax_J_per_m2": 1.17, "work_to_part_by_PET_MAD_J_per_m2": 0.67, "given_back_as_sides_relax_J_per_m2": {"film": 0.13, "ceramic": 0.02}, "contact_angle_degrees": 0, "metal_surface_energy_J_per_m2": 0.13, "ceramic_surface_energy_mean_of_both_faces_J_per_m2": 3.33, "first_layer_above_highest_ceramic_atom_angstrom": 1.98, "first_layer_to_nearest_ceramic_atom": {"K–V": {"least_angstrom": 3.25, "mean_angstrom": 3.33, "film_atoms": 7, "film_atoms_near_the_least": 7, "near_means_within_angstrom": 0.35}, "K–C": {"least_angstrom": 2.91, "mean_angstrom": 3.17, "film_atoms": 7, "film_atoms_near_the_least": 6, "near_means_within_angstrom": 0.35}}, "in_the_top_angstrom_of_a_cell_of_the_bare_face": "3 V and 2 C", "area_angstrom2": 133.8, "film_principal_strains": [0.0199, -0.0571], "angle_as_laid_between_film_shortest_in_plane_bond_and_face_shortest_repeat_degrees": 12.2, "k_mesh": [3, 2, 1], "crystals": ["V₂C is indexed in Pbcn, with a = 4.503 Å, b = 5.727 Å, c = 4.994 Å, as DFT relaxed it. It started from the Crystallography Open Database's entry 1533881, which PET-MAD relaxed first."], "structure_relaxed_by_PET_MAD": {"cell_angstrom": [[-9.74, 6.632, 0.0], [-10.433, -6.632, 0.0], [0.0, 0.0, 32.95]], "elements": ["V", "V", "V", "V", "V", "V", "V", "V", "V", "C", "C", "C", "C", "C", "C", "V", "V", "V", "V", "V", "V", "C", "C", "C", "C", "C", "C", "V", "V", "V", "V", "V", "V", "V", "V", "V", "V", "V", "V", "V", "V", "V", "V", "V", "V", "C", "C", "C", "C", "C", "C", "V", "V", "V", "V", "V", "V", "C", "C", "C", "C", "C", "C", "V", "V", "V", "V", "V", "V", "V", "V", "V", "V", "V", "V", "V", "V", "V", "V", "V", "V", "C", "C", "C", "C", "C", "C", "V", "V", "V", "V", "V", "V", "C", "C", "C", "C", "C", "C", "V", "V", "V", "V", "V", "V", "V", "V", "V", "K", "K", "K", "K", "K", "K", "K", "K", "K", "K", "K", "K", "K", "K", "K", "K", "K", "K", "K", "K", "K", "K", "K", "K", "K", "K", "K", "K"], "positions_angstrom": [[-10.901, 0.775, 5.5], [-4.177, 0.775, 5.5], [-17.626, 0.775, 5.5], [-8.181, 0.414, 6.039], [-1.457, 0.414, 6.039], [-14.906, 0.414, 6.039], [-6.08, -1.429, 6.28], [-9.096, 5.203, 6.28], [-12.804, -1.429, 6.28], [-11.047, 5.074, 6.149], [-14.756, -1.559, 6.149], [-8.032, -1.559, 6.149], [-9.519, 1.931, 6.113], [-13.228, -4.701, 6.113], [-16.243, 1.931, 6.113], [-3.232, -1.666, 6.545], [-16.68, -1.666, 6.545], [-9.956, -1.666, 6.545], [-10.938, 3.2, 6.836], [-14.647, -3.432, 6.836], [-7.922, -3.432, 6.836], [-12.923, 3.021, 6.844], [-6.199, 3.021, 6.844], [-9.908, -3.612, 6.844], [-4.649, -0.273, 6.992], [-18.098, -0.273, 6.992], [-11.374, -0.273, 6.992], [-8.149, 2.971, 7.198], [-11.858, -3.661, 7.198], [-14.874, 2.971, 7.198], [-12.818, 1.109, 7.429], [-6.093, 1.109, 7.429], [-9.802, -5.524, 7.429], [-9.98, 0.838, 7.928], [-3.256, 0.838, 7.928], [-16.705, 0.838, 7.928], [-10.943, 5.711, 8.219], [-14.652, -0.921, 8.219], [-7.927, -0.921, 8.219], [-5.074, -1.198, 8.692], [-8.09, 5.434, 8.692], [-11.799, -1.198, 8.692], [-12.738, 3.531, 8.929], [-6.013, 3.531, 8.929], [-9.722, -3.101, 8.929], [-14.723, 3.458, 9.151], [-7.998, 3.458, 9.151], [-11.707, -3.174, 9.151], [-13.215, 0.142, 9.151], [-6.491, 0.142, 9.151], [-19.939, 0.142, 9.151], [-9.983, 3.301, 9.323], [-13.692, -3.331, 9.323], [-6.968, -3.331, 9.323], [-7.878, 1.531, 9.718], [-11.59, -5.102, 9.715], [-14.606, 1.532, 9.722], [-11.351, 4.671, 9.877], [-15.064, -1.961, 9.871], [-8.333, -1.966, 9.883], [-9.858, 1.363, 9.883], [-3.137, 1.362, 9.878], [-16.593, 1.367, 9.876], [-11.834, 1.27, 10.134], [-5.112, 1.271, 10.14], [-8.831, -5.357, 10.142], [-3.022, -0.612, 10.336], [-16.469, -0.604, 10.335], [-9.736, -0.612, 10.343], [-9.958, 5.774, 10.834], [-13.666, -0.861, 10.821], [-6.926, -0.868, 10.835], [-4.888, -2.647, 11.096], [-7.913, 3.967, 11.1], [-11.609, -2.675, 11.093], [-11.771, 3.733, 11.606], [-15.487, -2.892, 11.599], [-8.761, -2.898, 11.616], [-9.718, 1.851, 11.845], [-2.996, 1.854, 11.829], [-16.461, 1.879, 11.825], [-3.489, -1.527, 12.002], [-16.949, -1.546, 11.995], [-10.223, -1.556, 12.013], [-11.686, 1.812, 12.174], [-4.951, 1.829, 12.204], [-8.685, -4.818, 12.188], [-13.67, 1.653, 12.251], [-6.93, 1.657, 12.24], [-10.662, -4.988, 12.297], [-4.889, -0.142, 12.513], [-18.362, -0.166, 12.451], [-11.646, -0.174, 12.414], [-8.362, 2.924, 12.964], [-12.114, -3.691, 12.938], [-15.123, 2.929, 12.941], [-9.87, 6.396, 12.938], [-13.596, -0.212, 12.915], [-6.857, -0.202, 12.923], [-2.077, -0.406, 12.866], [-15.556, -0.349, 12.793], [-8.81, -0.401, 12.821], [-9.728, 4.403, 13.037], [-13.469, -2.192, 13.006], [-6.682, -2.168, 13.061], [-13.726, 4.111, 13.54], [-7.029, 4.188, 13.588], [-10.824, -2.428, 13.602], [-17.77, 2.114, 15.044], [-14.422, -0.492, 15.917], [-13.887, -4.656, 15.259], [-20.308, -0.877, 16.038], [-17.887, -5.415, 15.555], [-24.916, -1.935, 16.727], [-11.306, 1.704, 15.098], [-7.416, -0.728, 20.043], [-14.392, 1.902, 20.071], [-11.765, -1.761, 19.35], [-18.681, 1.254, 19.843], [-16.322, -2.744, 19.491], [-23.091, 0.354, 19.97], [-20.655, -3.706, 19.683], [-17.801, 3.464, 23.701], [-15.118, -0.325, 23.701], [-12.434, -4.115, 23.701], [-19.49, -1.273, 23.701], [-16.806, -5.063, 23.701], [-23.862, -2.22, 23.701], [-10.745, 0.622, 23.701], [-7.217, -0.799, 27.45], [-14.273, 2.043, 27.45], [-11.59, -1.747, 27.45], [-18.646, 1.096, 27.45], [-15.962, -2.694, 27.45], [-23.018, 0.148, 27.45], [-20.334, -3.642, 27.45]]}, "structure_relaxed_by_DFT": {"cell_angstrom": [[-9.74, 6.632, 0.0], [-10.433, -6.632, 0.0], [0.0, 0.0, 32.95]], "elements": ["V", "V", "V", "V", "V", "V", "V", "V", "V", "C", "C", "C", "C", "C", "C", "V", "V", "V", "V", "V", "V", "C", "C", "C", "C", "C", "C", "V", "V", "V", "V", "V", "V", "V", "V", "V", "V", "V", "V", "V", "V", "V", "V", "V", "V", "C", "C", "C", "C", "C", "C", "V", "V", "V", "V", "V", "V", "C", "C", "C", "C", "C", "C", "V", "V", "V", "V", "V", "V", "V", "V", "V", "V", "V", "V", "V", "V", "V", "V", "V", "V", "C", "C", "C", "C", "C", "C", "V", "V", "V", "V", "V", "V", "C", "C", "C", "C", "C", "C", "V", "V", "V", "V", "V", "V", "V", "V", "V", "K", "K", "K", "K", "K", "K", "K", "K", "K", "K", "K", "K", "K", "K", "K", "K", "K", "K", "K", "K", "K", "K", "K", "K", "K", "K", "K", "K"], "positions_angstrom": [[-10.901, 0.775, 5.5], [-4.177, 0.775, 5.5], [-17.626, 0.775, 5.5], [-8.181, 0.414, 6.039], [-1.457, 0.414, 6.039], [-14.906, 0.414, 6.039], [-6.08, -1.429, 6.28], [-9.096, 5.203, 6.28], [-12.804, -1.429, 6.28], [-11.047, 5.074, 6.149], [-14.756, -1.559, 6.149], [-8.032, -1.559, 6.149], [-9.519, 1.931, 6.113], [-13.228, -4.701, 6.113], [-16.243, 1.931, 6.113], [-3.232, -1.666, 6.545], [-16.68, -1.666, 6.545], [-9.956, -1.666, 6.545], [-10.938, 3.2, 6.836], [-14.647, -3.432, 6.836], [-7.922, -3.432, 6.836], [-12.923, 3.021, 6.844], [-6.199, 3.021, 6.844], [-9.908, -3.612, 6.844], [-4.649, -0.273, 6.992], [-18.098, -0.273, 6.992], [-11.374, -0.273, 6.992], [-8.149, 2.971, 7.198], [-11.858, -3.661, 7.198], [-14.874, 2.971, 7.198], [-12.818, 1.109, 7.429], [-6.093, 1.109, 7.429], [-9.802, -5.524, 7.429], [-9.98, 0.838, 7.928], [-3.256, 0.838, 7.928], [-16.705, 0.838, 7.928], [-10.943, 5.711, 8.219], [-14.652, -0.921, 8.219], [-7.927, -0.921, 8.219], [-5.074, -1.198, 8.692], [-8.09, 5.434, 8.692], [-11.799, -1.198, 8.692], [-12.738, 3.531, 8.929], [-6.013, 3.531, 8.929], [-9.722, -3.101, 8.929], [-14.723, 3.458, 9.151], [-7.998, 3.458, 9.151], [-11.707, -3.174, 9.151], [-13.215, 0.142, 9.151], [-6.491, 0.142, 9.151], [-19.939, 0.142, 9.151], [-9.983, 3.301, 9.323], [-13.692, -3.331, 9.323], [-6.968, -3.331, 9.323], [-7.875, 1.535, 9.691], [-11.583, -5.095, 9.688], [-14.603, 1.535, 9.696], [-11.348, 4.676, 9.861], [-15.06, -1.958, 9.86], [-8.334, -1.962, 9.867], [-9.846, 1.371, 9.879], [-3.122, 1.374, 9.874], [-16.58, 1.376, 9.877], [-11.833, 1.291, 10.081], [-5.11, 1.292, 10.083], [-8.828, -5.336, 10.092], [-3.03, -0.608, 10.319], [-16.486, -0.608, 10.322], [-9.755, -0.613, 10.332], [-9.928, 5.759, 10.797], [-13.631, -0.883, 10.79], [-6.905, -0.883, 10.796], [-4.845, -2.654, 11.088], [-7.864, 3.964, 11.094], [-11.564, -2.664, 11.091], [-11.764, 3.713, 11.579], [-15.472, -2.916, 11.58], [-8.752, -2.922, 11.594], [-9.695, 1.839, 11.83], [-2.97, 1.842, 11.815], [-16.434, 1.857, 11.824], [-3.462, -1.538, 12.007], [-16.922, -1.556, 12.014], [-10.194, -1.561, 12.032], [-11.654, 1.806, 12.174], [-4.919, 1.816, 12.198], [-8.648, -4.826, 12.192], [-13.646, 1.637, 12.206], [-6.908, 1.638, 12.197], [-10.635, -5.003, 12.238], [-4.867, -0.142, 12.468], [-18.327, -0.154, 12.454], [-11.603, -0.155, 12.447], [-8.342, 2.875, 12.961], [-12.08, -3.735, 12.928], [-15.089, 2.884, 12.939], [-9.83, 6.388, 12.894], [-13.542, -0.226, 12.877], [-6.808, -0.22, 12.881], [-2.04, -0.443, 12.774], [-15.492, -0.407, 12.687], [-8.754, -0.435, 12.72], [-9.663, 4.411, 12.941], [-13.385, -2.191, 12.944], [-6.616, -2.178, 12.981], [-13.709, 4.072, 13.528], [-6.998, 4.106, 13.564], [-10.761, -2.52, 13.579], [-17.649, 2.221, 15.04], [-14.384, -0.013, 15.715], [-14.141, -4.592, 15.086], [-20.272, -0.479, 15.848], [-18.129, -5.692, 15.484], [-25.0, -1.755, 16.722], [-11.14, 2.043, 15.026], [-7.446, -0.728, 19.995], [-14.218, 1.826, 19.918], [-11.299, -1.993, 18.146], [-18.584, 1.152, 19.824], [-16.184, -2.734, 19.103], [-23.063, 0.396, 19.926], [-20.534, -3.522, 19.602], [-17.804, 3.462, 23.542], [-15.12, -0.328, 23.542], [-12.436, -4.118, 23.542], [-19.492, -1.276, 23.542], [-16.808, -5.065, 23.542], [-23.864, -2.223, 23.542], [-10.747, 0.62, 23.542], [-7.219, -0.802, 27.291], [-14.275, 2.041, 27.291], [-11.592, -1.749, 27.291], [-18.648, 1.093, 27.291], [-15.964, -2.697, 27.291], [-23.02, 0.146, 27.291], [-20.336, -3.644, 27.291]]}, "work_of_adhesion_is_capped": "The calculated work to part is larger than the metal's own work of cohesion, so the work of adhesion is the latter. The work to part is the interface's, and a margin of under about 0.1 J/m² doesn't settle which would break first.", "notes_on_the_results": {"warnings": ["The first layer's atoms have moved sideways against one another by 1.2 Å in rms, so that layer has turned or rearranged under the rest of the film, and the results are for that structure. In PET-MAD this placing takes 0.67 J/m² to part, against a median of 0.65 for all 16."]}, "run_times": ["search of a film's placings with PET-MAD (136 atoms): 84 s on 16 vCPUs (AMD EPYC).", "r²SCAN+rVV10 relaxation of a slab, 5 runs (28 to 136 atoms): 17 to 1,041 s each on 16 vCPUs (AMD EPYC)."]}